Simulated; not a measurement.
{"formula": "Pd3Cu3Au2", "space_group": "Pmmm", "property": "Bader charges", "method": {"name": "r²SCAN, with Bader's analysis of the density", "program": "our DFT code", "known_error": "In our tests on over 100 crystals, our DFT code's and VASP's mean charges of an element differed by 0.01 e in the median, and by about 0.3 e at most, in perchlorates, where our DFT code's match a calculation with all the electrons."}, "notes": ["Sites are numbered by element in the order of the structure's list, and are given only where an element's atoms differ by 0.05 e or more.", "A Bader charge is not an oxidation state: in a salt it's usually smaller, and in an alloy it also counts how the atoms share the space.", "Our own script averages the atoms' charges, and gives any maximum of the density on a bond between two like atoms of a non-metal or metalloid to those atoms.", "Electrons between the atoms, as in an electride, count as an atom's unless the density has a maximum there.", "The values leave out spin–orbit coupling."], "structure": {"cell": {"a": 3.724, "b": 3.948, "c": 7.814}, "sites": [["Pd", "1a", 0, 0, 0], ["Pd", "1c", 0, 0, 0.5], ["Pd", "1f", 0.5, 0.5, 0], ["Cu", "1h", 0.5, 0.5, 0.5], ["Cu", "2s", 0.5, 0, 0.2511], ["Au", "2r", 0, 0.5, 0.258]], "relaxed_in": "r²SCAN", "starting_structure": "a calculated one from the Alexandria database"}, "values": {"mean_charges_e": {"Pd": -0.11, "Cu": 0.34, "Au": -0.34}, "charges_of_unlike_sites_e": {"Pd1": -0.09, "Pd2": -0.18, "Pd3": -0.06}, "mean_basin_volumes_Å3": {"Pd": 15.3, "Cu": 11.2, "Au": 17.7}}, "ground_state": {"method": "r²SCAN", "program": "our DFT code", "energy_above_hull_meV_per_atom": 28, "magnetic_order": "none"}, "run_times": {"this_property": ["Our DFT code, r²SCAN single point with Bader charges (8 atoms, 770 k-points): 45 s on 4 vCPUs (AMD EPYC)."]}}